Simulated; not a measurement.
{"formula": "Y3Pt3InSn2", "space_group": "Amm2", "property": "Bader charges", "method": {"name": "r²SCAN, with Bader's analysis of the density", "program": "our DFT code", "known_error": "In our tests on over 100 crystals, our DFT code's and VASP's mean charges of an element differed by 0.01 e in the median, and by about 0.3 e at most, in perchlorates, where our DFT code's match a calculation with all the electrons."}, "notes": ["Sites are numbered by element in the order of the structure's list, and are given only where an element's atoms differ by 0.05 e or more.", "A Bader charge is not an oxidation state: in a salt it's usually smaller, and in an alloy it also counts how the atoms share the space.", "Our own script averages the atoms' charges, and gives any maximum of the density on a bond between two like atoms of a non-metal or metalloid to those atoms.", "Electrons between the atoms, as in an electride, count as an atom's unless the density has a maximum there.", "The values leave out spin–orbit coupling."], "values": {"mean_charges_e": {"Y": 1.75, "Pt": -1.79, "In": 0.07, "Sn": 0.02}, "charges_of_unlike_sites_e": {"Pt1": -1.6, "Pt2": -1.88}, "mean_basin_volumes_Å3": {"Y": 15.1, "Pt": 27.4, "In": 21.3, "Sn": 22.8}}, "structure": {"cell": {"a": 3.891, "b": 13.17, "c": 7.59}, "sites": [["Y", "2a", 0, 0, 0], ["Y", "4d", 0, 0.2009, 0.3876], ["Pt", "2a", 0, 0, 0.5972], ["Pt", "4e", 0.5, 0.1674, 0.0901], ["In", "2b", 0.5, 0, 0.3302], ["Sn", "4e", 0.5, 0.1307, 0.7209]], "relaxed_in": "r²SCAN", "starting_structure": "a calculated one from the Open Quantum Materials Database"}, "ground_state": {"method": "r²SCAN", "program": "our DFT code", "energy_above_hull_meV_per_atom": 0, "magnetic_order": "none"}, "run_times": {"this_property": ["Our DFT code, r²SCAN single point with Bader charges (9 atoms, 480 k-points): 54 s on 4 vCPUs (AMD EPYC)."]}}